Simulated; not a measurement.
{"formula": "LiTi2I6", "space_group": "P-1", "property": "band gap", "method": {"name": "HSE06, without phonons or spin–orbit coupling, but for the values that name the coupling", "program": "dft", "known_error": "In our tests on 44 magnetic insulators of 3d metals, HSE06 missed the measured gap, mostly an edge of absorption, by 0.7 eV on average, and was usually too wide."}, "notes": ["Whether the gap is direct is judged in the zone of the magnetic cell, which is twice as large as the crystal's primitive cell and folds its bands.", "HSE06 can hold up moments and open a false gap in a compound that is really a metal, as many with one d electron or a mixed valence are.", "That is with the moments along c, and is only an estimate, since a magnet's band edges may be other states in the two methods.", "The remaining notes are on the crystal's structure and ground state.", "r²SCAN+U+rVV10 can choose the wrong magnetic order, or give one to a crystal that really has none.", "With a U, an order of the d orbitals can distort a crystal far more than it really does."], "values": {"band_gap_eV": 1.2, "gap_type": "indirect, but nearly direct", "least_direct_gap_eV": 1.23, "band_gap_with_spin_orbit_eV": 1.2, "sizes_of_the_largest_moments_within_atomic_spheres_μB": {"Ti": 1.64}}, "structure": {"cell": {"a": 7.275, "b": 8.338, "c": 10.876, "alpha": 100.87, "beta": 96.59, "gamma": 106.92}, "sites": [["Li", "2i", 0.0018, 0.2691, 0.0009], ["Ti", "2i", 0.0007, 0.0849, 0.3226], ["Ti", "2i", 0.0021, 0.5815, 0.3268], ["I", "2i", 0.2319, 0.1974, 0.58], ["I", "2i", 0.2364, 0.7114, 0.5859], ["I", "2i", 0.2413, 0.0398, 0.905], ["I", "2i", 0.2444, 0.8847, 0.256], ["I", "2i", 0.2471, 0.5424, 0.9156], ["I", "2i", 0.2531, 0.3716, 0.2608]], "relaxed_in": "r²SCAN+U+rVV10 (U = 1.4 eV on Ti)", "starting_structure": "a calculated one from the Alexandria database"}, "ground_state": {"method": "r²SCAN+U+rVV10", "program": "dft", "energy_above_hull_meV_per_atom": 15, "band_gap_eV": 0.7, "band_gap_with_spin_orbit_eV": 0.7, "magnetic_order": "antiferromagnetic", "kind_of_order_is_decided_in_this_method": false}, "notes_on_the_results": {"notes": ["Spin–orbit coupling doesn't change the gap in r²SCAN+U+rVV10 on this structure, and so is taken not to change HSE06's.", "The remaining notes are on the crystal's structure and ground state.", "The crystal's relaxation began in space group C2/m with 9 atoms in the primitive cell, and didn't keep that symmetry.", "Against the structure on which the magnetic orders were first compared, the lowest one's relaxation shifts atoms by up to 0.15 Å."]}, "run_times": {"this_property": ["HSE06 single point with band energies (36 atoms, 4 k-points, bands at 7 k-points, spin-polarised): 2.2 min on 32 vCPUs (AMD EPYC)."]}}